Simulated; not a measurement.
{"formula": "V2O5", "space_group": "Pmmn", "property": "spin–orbit splittings at the band edges", "method": {"name": "r²SCAN with spin–orbit coupling", "program": "dft", "known_error": "In our tests on 11 semiconductors with no atom heavier than tellurium, r²SCAN's split-off energies were typically 5% under the measured ones (in Carrier and Wei, arXiv:cond-mat/0403409), while its gaps are usually too narrow, and its spin splittings have had only one test against measurement (Sakano et al., arXiv:1205.3005)."}, "notes": ["The bands, and so the gap, were made self-consistent with spin–orbit coupling, with no atom moved.", "The crystal has an inversion, which with time reversal keeps every level twofold, so no band's spins are split.", "Coordinates of k are in the reciprocal axes of the conventional cell.", "The remaining notes are on the crystal's structure and ground state.", "A real form can lie above another if it is made at high pressure or temperature. DFT can also misrank two forms, as r²SCAN puts rutile above anatase, and hcp Co above bcc.", "In our tests on thirteen oxides of pentavalent V, the gap in r²SCAN was from 13% narrower than the measured one to 30% wider, and more often wider."], "caution": "The crystal's structure or ground state is in some doubt; see the notes after the results.", "structure": {"origin_choice": 2, "cell": {"a": 3.535, "b": 11.563, "c": 4.222}, "sites": [["V", "4e", 0.25, 0.1018, 0.1119], ["O", "2a", 0.25, 0.25, 1.0065], ["O", "4e", 0.25, 0.1032, 0.4853], ["O", "4e", 0.25, 0.5687, 0.9962]], "relaxed_in": "r²SCAN+rVV10", "starting_structure": "a measured one from the Crystallography Open Database"}, "values": {"r²SCAN_gap_without_the_coupling_eV": 2.05, "r²SCAN_gap_with_the_coupling_eV": 2.05, "valence_top_at": "near k = (0.47, 0, 0.5)", "conduction_bottom_at": "Γ", "valence_spin_splitting_meV": 0, "valence_spin_splitting_coefficient_α_eV_Å": 0, "conduction_spin_splitting_meV": 0, "conduction_spin_splitting_coefficient_α_eV_Å": 0}, "measured": ["Measured: band gap 2.24 eV (single crystal, semiconducting state).", "Measured: band gap 2.1 eV.", "Measured: optical gap 2.47 eV (orthorhombic alpha-V2O5, powder, UV-Vis absorption)."], "ground_state": {"method": "r²SCAN+rVV10", "program": "dft", "energy_above_hull_meV_per_atom": 13, "magnetic_order": "none"}, "notes_on_the_results": {"notes": ["Without the coupling, neither edge is a threefold level that lies clear of the other bands, so no split-off energy is given.", "The remaining notes are on the crystal's structure and ground state.", "The crystal lies 13 meV per atom above another structure of this formula, one from our own calculations in space group P4/n."]}, "run_times": {"this_property": ["r²SCAN single point, 2 runs (14 atoms): 5 s (48 k-points) and 6 s (224 k-points) on 4 vCPUs (AMD EPYC).", "r²SCAN single point with band energies (14 atoms, 48 k-points, bands at 97 k-points): 7 s on 16 vCPUs (AMD EPYC).", "r²SCAN single point with band energies, 2 runs (14 atoms, 48 k-points): 6 s (bands at 8 k-points) and 7 s (bands at 31 k-points) on 4 vCPUs (AMD EPYC).", "r²SCAN+SOC single point with band energies (14 atoms, 48 k-points, with a search for the band edges): 2.4 min on 16 vCPUs (AMD EPYC).", "Together these used 42 vCPU-minutes."]}}